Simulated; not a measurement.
{"material": "amorphous SiO₂/largely crystalline HfO₂ with an oxide layer of 50% Al and 50% W", "family": "dipole layers between amorphous silica and largely crystalline hafnia", "design": {"dopant": "Al", "codopant": "W", "share": 50}, "added_cations_1e14_per_cm2": {"Al": 3.63, "W": 3.63}, "method": "Learned potentials made this structure. NEP89 quenched the two films, and PET-MAD relaxed them, and then, with every mass set to 25 u, melted the middle of the stack at 5000 K, held it at 3200 K for 4.5 ps, cooled it to 1400 K in 9 ps and then to 100 K, and relaxed it. r²SCAN at 500 eV (PAW, Γ point, dipole correction) then relaxed it for up to 12 steps, towards 0.12 eV/Å. Atoms tagged 0 stayed where the potentials put them, and those tagged 2 moved as one body. The undoped stacks' and crystalline oxides' values were calculated beforehand in the DFT code, with the same PAW files. A threshold shift is the vacuum step of a blank, which is the same stack with a layer of HfO₂, less this stack's.", "check_against_measurements": "This method missed its check: for six elements, differences between mean shifts were 0.32 V off, where 0.25 was allowed and predicting no change gives 0.44. That supports a large change's direction, and not its size. The other quantities are unchecked. Measured with Al alone, in other stacks: +40 mV for each 10¹⁴/cm² (Suarez-Segovia et al., IEEE Electron Device Letters), and +0.12 V for 0.56 nm of its oxide (Zheng et al., IEEE Transactions on Electron Devices, 2022). No measured shift was compared for W.", "limits": "There is no silicon channel, gate metal or fixed charge, and the layer was put at the interface by hand. The potentials have no explicit long-range electrostatics. PET-MAD's energies favour large dipoles more than r²SCAN's do, so it probably exaggerates differences between layers. The slab's free faces can set its gap. The melt's height is fixed by an assumed volume for each oxide, which the added thickness mostly repeats.", "note": "This is one small glass. Its step scatters from glass to glass by 0.6 to 1.2 V, depending on the layer, so only the mean of many is a prediction. A state's shares are as the DFT code divides it among the atoms, and another division would give other shares.", "zero_of_the_shifts": "The blank only adds HfO₂ to HfO₂, which should shift nothing, yet its vacuum step lies 0.26 ± 0.05 V from that of the stack with no layer, for an unknown cause. So the zero of these shifts is unsure by about that much, and those from the blank were mostly more negative than the measured ones.", "threshold_shift_of_all_cells_V": {"mean": 0.095, "standard_error": 0.073, "cells": 124, "mean_from_the_stack_with_no_layer": 0.362}, "r2SCAN": {"vacuum_step_hafnia_less_silica_eV": -1.687, "slab_gap_eV": 3.049, "highest_filled_state_shares": {"O": 0.94, "Si": 0.0, "Hf": 0.04, "W": 0.02, "Al": 0.0}, "lowest_empty_state_shares": {"O": 0.39, "Si": 0.01, "Hf": 0.01, "W": 0.58, "Al": 0.02}, "threshold_shift_V": 0.194, "largest_force_left_eV_per_angstrom": 0.088, "dopants": {"Al": {"effective_coordination_number": 4.21, "oxygen_bond_angstrom": 1.786, "share_of_its_oxygens_on_Si": 0.08, "share_of_its_oxygens_on_Hf": 0.38}, "W": {"effective_coordination_number": 4.14, "oxygen_bond_angstrom": 1.797, "share_of_its_oxygens_on_Si": 0.06, "share_of_its_oxygens_on_Hf": 0.35}}, "Si_O_Si_bridges": 47, "oxygens_on_one_Si": 2, "O_O_bonds": 0}, "HSE06_on_that_structure": {"vacuum_step_hafnia_less_silica_eV": -1.803, "slab_gap_eV": 4.139}, "structure_from_the_learned_potentials": {"cell_angstrom": [10.5, 10.5, 30.0], "elements": "O Si Si O O Si Si O O Si O O Si O O O O O Si O O O O O O O O O Si O O Si O O O Si Si O O O Si O O O Si O O Si O O Si Si Si O Si O O O O Si O O Si Si Si O Si Si O O O O Hf Hf O Hf Hf O O O Hf Hf O O O O O O O O O O Hf O O O Hf Hf Hf O O O O O O Hf O Hf O O O O O O O O O Hf Hf Hf O O O Hf O O O Hf O O Hf Hf Hf O O Hf O O Hf O O Hf O Hf W O O O W O O Al O O O O Al O O O O Al O W O Al W O O O", "tags": "10001011111010010011000010101010111011110000100001011100011010100010011012111211221212221212222112122111222112121122222121111112121121222211112211111111111111111111111111", "positions_angstrom": [[10.264, 10.414, 10.296], [2.773, 7.508, 6.252], [5.548, 6.995, 7.056], [3.584, 1.217, 7.997], [2.636, 1.32, 10.338], [3.217, 6.475, 8.763], [10.477, 4.922, 10.729], [2.935, 2.782, 12.443], [4.471, 10.007, 10.09], [4.698, 9.717, 11.704], [8.259, 2.537, 9.351], [2.497, 7.604, 7.852], [2.496, 1.268, 11.956], [8.548, 8.969, 6.094], [0.393, 4.509, 6.831], [0.111, 9.061, 12.861], [6.854, 7.806, 7.568], [10.115, 5.268, 9.194], [3.997, 0.978, 9.525], [4.698, 8.108, 12.069], [9.142, 8.653, 8.665], [6.147, 5.694, 6.295], [2.276, 0.732, 5.865], [8.913, 0.657, 7.632], [1.408, 4.185, 10.941], [10.33, 0.14, 5.487], [0.959, 0.95, 12.332], [8.212, 4.478, 7.538], [10.301, 10.36, 11.95], [4.796, 1.503, 5.715], [9.178, 4.128, 11.262], [2.027, 4.667, 6.785], [2.772, 6.677, 10.284], [8.768, 0.176, 12.353], [5.204, 2.002, 9.929], [0.05, 9.358, 9.085], [5.342, 3.611, 9.701], [3.522, 0.086, 12.462], [6.142, 10.287, 12.164], [2.22, 7.711, 12.437], [6.69, 4.342, 6.996], [7.545, 0.778, 5.371], [4.416, 7.71, 6.1], [2.776, 3.269, 6.375], [7.421, 0.566, 11.563], [5.593, 3.934, 8.138], [2.401, 5.958, 5.817], [9.656, 5.201, 7.647], [9.346, 6.672, 7.036], [7.377, 2.172, 11.787], [8.824, 0.057, 6.1], [2.932, 4.154, 11.523], [1.461, 7.331, 11.055], [0.977, 8.36, 9.953], [1.202, 10.078, 6.192], [2.55, 5.073, 8.273], [4.798, 6.534, 8.417], [0.231, 6.355, 11.448], [3.946, 4.15, 10.26], [6.364, 1.635, 6.128], [6.606, 4.242, 10.499], [6.475, 1.238, 7.71], [7.904, 3.296, 10.759], [3.366, 1.736, 6.482], [7.773, 1.135, 8.694], [0.888, 9.844, 7.783], [3.664, 7.002, 12.691], [8.456, 7.984, 7.36], [6.737, 3.186, 5.883], [3.536, 5.41, 12.372], [7.471, 0.182, 9.966], [1.851, 8.677, 5.599], [4.829, 3.379, 20.535], [4.563, 2.21, 24.203], [5.982, 1.012, 17.391], [7.988, 3.393, 20.374], [1.05, 8.436, 20.505], [2.812, 1.062, 24.627], [2.276, 4.642, 14.685], [8.034, 10.33, 19.188], [2.81, 10.128, 23.1], [6.316, 10.126, 23.098], [9.628, 6.292, 17.06], [4.563, 3.463, 22.621], [2.771, 7.997, 16.455], [6.315, 8.753, 24.568], [9.813, 8.752, 24.579], [8.074, 8.715, 22.616], [6.25, 9.799, 21.006], [2.811, 6.314, 24.628], [4.446, 7.072, 18.819], [4.563, 0.738, 22.812], [9.81, 4.872, 23.104], [8.062, 5.991, 22.808], [6.314, 1.061, 24.626], [2.653, 9.834, 20.885], [8.03, 8.784, 20.533], [4.562, 7.461, 24.2], [2.818, 5.821, 19.166], [1.055, 8.715, 22.616], [8.065, 3.465, 22.619], [1.336, 1.762, 19.458], [2.388, 10.473, 17.206], [4.438, 4.632, 19.034], [1.062, 0.742, 22.811], [2.809, 4.874, 23.106], [4.561, 5.988, 22.813], [0.882, 3.366, 20.574], [6.346, 4.725, 20.938], [6.314, 3.503, 24.574], [4.132, 1.712, 19.708], [8.065, 0.742, 22.808], [7.775, 2.586, 15.984], [9.892, 9.879, 20.984], [1.062, 3.464, 22.624], [2.808, 8.754, 24.568], [6.313, 6.313, 24.627], [8.065, 2.208, 24.202], [6.313, 4.875, 23.103], [6.128, 5.806, 18.681], [4.564, 8.713, 22.616], [8.075, 5.136, 19.039], [1.244, 7.311, 18.586], [6.092, 0.782, 19.362], [6.586, 7.446, 20.094], [9.7, 2.117, 20.88], [9.794, 4.687, 20.915], [8.064, 7.461, 24.199], [2.757, 7.237, 20.701], [9.808, 3.501, 24.578], [9.893, 0.81, 19.33], [2.809, 0.381, 19.124], [1.059, 7.462, 24.201], [2.786, 4.346, 20.92], [9.81, 6.309, 24.629], [9.813, 10.123, 23.102], [9.812, 1.058, 24.629], [1.06, 5.989, 22.813], [4.67, 8.336, 20.404], [10.174, 1.048, 17.145], [6.322, 2.913, 18.853], [9.911, 5.884, 19.043], [2.812, 3.503, 24.579], [1.062, 2.208, 24.206], [2.596, 6.48, 15.535], [6.138, 4.642, 17.039], [2.775, 5.513, 17.027], [8.95, 2.602, 18.648], [0.999, 3.383, 14.799], [1.023, 4.683, 19.018], [0.553, 9.301, 15.886], [10.5, 8.388, 14.454], [7.854, 5.388, 14.977], [9.662, 7.456, 20.25], [4.81, 2.731, 15.703], [1.491, 1.635, 14.989], [1.035, 0.48, 16.205], [3.942, 6.879, 14.321], [6.918, 7.126, 17.156], [10.428, 3.645, 16.228], [6.506, 2.036, 20.986], [1.475, 8.762, 17.409], [0.84, 9.702, 18.9], [6.134, 2.795, 16.784], [10.494, 3.521, 13.445], [9.234, 2.52, 16.926], [8.226, 6.702, 15.992], [8.819, 8.026, 14.899], [4.583, 9.784, 19.061], [0.959, 6.898, 14.868]]}, "structure_after_r2SCAN": {"cell_angstrom": [10.5, 10.5, 30.0], "elements": "O Si Si O O Si Si O O Si O O Si O O O O O Si O O O O O O O O O Si O O Si O O O Si Si O O O Si O O O Si O O Si O O Si Si Si O Si O O O O Si O O Si Si Si O Si Si O O O O Hf Hf O Hf Hf O O O Hf Hf O O O O O O O O O O Hf O O O Hf Hf Hf O O O O O O Hf O Hf O O O O O O O O O Hf Hf Hf O O O Hf O O O Hf O O Hf Hf Hf O O Hf O O Hf O O Hf O Hf W O O O W O O Al O O O O Al O O O O Al O W O Al W O O O", "tags": "10001011111010010011000010101010111011110000100001011100011010100010011012111211221212221212222112122111222112121122222121111112121121222211112211111111111111111111111111", "positions_angstrom": [[10.294, 10.439, 10.294], [2.773, 7.508, 6.252], [5.548, 6.995, 7.056], [3.584, 1.217, 7.997], [2.618, 1.469, 10.337], [3.217, 6.475, 8.763], [10.492, 4.945, 10.732], [2.982, 2.916, 12.466], [4.409, 10.09, 10.12], [4.63, 9.833, 11.735], [8.271, 2.532, 9.342], [2.497, 7.604, 7.852], [2.468, 1.439, 11.955], [8.548, 8.969, 6.094], [0.393, 4.509, 6.831], [0.153, 9.324, 12.972], [6.854, 7.806, 7.568], [10.115, 5.268, 9.194], [3.966, 1.06, 9.54], [4.618, 8.237, 12.119], [9.142, 8.653, 8.665], [6.147, 5.694, 6.295], [2.276, 0.732, 5.865], [8.913, 0.657, 7.632], [1.459, 4.283, 10.966], [10.33, 0.14, 5.487], [0.905, 1.188, 12.295], [8.212, 4.478, 7.538], [10.303, 10.516, 11.946], [4.796, 1.503, 5.715], [9.226, 4.088, 11.242], [2.027, 4.667, 6.785], [2.758, 6.687, 10.282], [8.746, 0.256, 12.321], [5.178, 2.075, 9.943], [0.05, 9.358, 9.085], [5.358, 3.678, 9.715], [3.452, 0.22, 12.472], [6.087, 10.387, 12.182], [2.134, 7.767, 12.431], [6.69, 4.342, 6.996], [7.545, 0.778, 5.371], [4.416, 7.71, 6.1], [2.776, 3.269, 6.375], [7.379, 0.622, 11.558], [5.593, 3.934, 8.138], [2.401, 5.958, 5.817], [9.656, 5.201, 7.647], [9.346, 6.672, 7.036], [7.34, 2.229, 11.768], [8.824, 0.057, 6.1], [2.98, 4.296, 11.569], [1.443, 7.339, 11.037], [0.98, 8.368, 9.936], [1.202, 10.078, 6.192], [2.55, 5.073, 8.273], [4.798, 6.534, 8.417], [0.185, 6.398, 11.423], [4.014, 4.296, 10.321], [6.364, 1.635, 6.128], [6.66, 4.298, 10.456], [6.475, 1.238, 7.71], [7.921, 3.318, 10.733], [3.366, 1.736, 6.482], [7.773, 1.135, 8.694], [0.888, 9.844, 7.783], [3.594, 7.147, 12.776], [8.456, 7.984, 7.36], [6.737, 3.186, 5.883], [3.544, 5.548, 12.467], [7.445, 0.2, 9.971], [1.851, 8.677, 5.599], [4.59, 4.035, 20.646], [4.305, 2.879, 24.313], [5.751, 1.702, 17.488], [7.74, 4.055, 20.482], [0.806, 9.099, 20.614], [2.554, 1.731, 24.737], [2.164, 5.13, 14.811], [7.798, 11.022, 19.304], [2.552, 10.797, 23.21], [6.057, 10.795, 23.208], [9.337, 6.877, 17.165], [4.304, 4.132, 22.731], [2.613, 8.569, 16.501], [6.057, 9.422, 24.678], [9.555, 9.422, 24.689], [7.816, 9.384, 22.726], [6.001, 10.47, 21.116], [2.552, 6.984, 24.738], [4.189, 7.736, 18.956], [4.305, 1.408, 22.922], [9.552, 5.542, 23.214], [7.804, 6.66, 22.918], [6.056, 1.73, 24.736], [2.413, 10.503, 20.993], [7.786, 9.465, 20.643], [4.304, 8.13, 24.31], [2.581, 6.46, 19.315], [0.796, 9.384, 22.726], [7.807, 4.134, 22.729], [1.104, 2.412, 19.604], [2.182, 11.066, 17.313], [4.218, 5.29, 19.14], [0.804, 1.411, 22.921], [2.551, 5.543, 23.216], [4.303, 6.657, 22.923], [0.615, 4.027, 20.685], [6.092, 5.386, 21.062], [6.056, 4.172, 24.684], [3.894, 2.391, 19.767], [7.806, 1.411, 22.918], [7.627, 3.229, 16.094], [9.653, 10.546, 21.09], [0.803, 4.133, 22.734], [2.55, 9.423, 24.678], [6.054, 6.982, 24.736], [7.806, 2.878, 24.311], [6.054, 5.544, 23.213], [5.881, 6.493, 18.782], [4.305, 9.382, 22.726], [7.811, 5.819, 19.19], [1.05, 7.962, 18.684], [5.847, 1.45, 19.459], [6.347, 8.135, 20.189], [9.437, 2.766, 20.998], [9.538, 5.355, 21.03], [7.806, 8.13, 24.309], [2.499, 7.896, 20.837], [9.55, 4.17, 24.688], [9.674, 1.468, 19.438], [2.571, 1.041, 19.233], [0.801, 8.131, 24.31], [2.536, 5.003, 21.029], [9.551, 6.978, 24.738], [9.555, 10.792, 23.211], [9.554, 1.727, 24.739], [0.802, 6.658, 22.922], [4.424, 9.009, 20.522], [9.975, 1.677, 17.251], [6.149, 3.567, 18.972], [9.647, 6.532, 19.148], [2.554, 4.173, 24.689], [0.803, 2.877, 24.316], [2.431, 7.003, 15.666], [5.954, 5.299, 17.163], [2.549, 6.08, 17.179], [8.825, 3.329, 18.754], [0.847, 3.927, 14.881], [0.771, 5.347, 19.146], [0.36, 9.859, 16.007], [10.353, 8.868, 14.605], [7.56, 6.048, 15.057], [9.411, 8.142, 20.305], [4.718, 3.416, 15.715], [1.294, 2.169, 15.075], [0.812, 1.048, 16.308], [3.796, 7.213, 14.415], [6.65, 7.813, 17.241], [10.256, 4.27, 16.276], [6.237, 2.693, 21.105], [1.326, 9.356, 17.502], [0.62, 10.35, 19.005], [5.979, 3.464, 16.859], [10.428, 4.094, 13.469], [9.084, 3.184, 17.036], [7.959, 7.344, 16.084], [8.642, 8.636, 15.007], [4.341, 10.443, 19.169], [0.77, 7.375, 15.048]]}, "run_times": ["melt and quench of 2 cells with the learned potential PET-MAD, 64 runs (170 atoms): 2,884 to 5,459 s each on 4 vCPUs (AMD EPYC).", "r²SCAN relaxation, 127 runs (170 atoms): 126 to 1,342 s each on 16 vCPUs (AMD EPYC, Intel Xeon).", "HSE06 single point, 4 runs (170 atoms): 478 to 1,537 s each on 16 vCPUs (AMD EPYC, Intel Xeon)."]}